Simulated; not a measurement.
{"formula": "C11H21O2P", "space_group": "P-1", "property": "Bader charges", "method": {"name": "r²SCAN+rVV10, with Bader's analysis of the density", "program": "our DFT code", "known_error": "In our tests on over 100 crystals, our DFT code's and VASP's mean charges of an element differed by 0.01 e in the median, and by about 0.3 e at most, in perchlorates, where our DFT code's match a calculation with all the electrons."}, "notes": ["Sites are numbered by element in the order of the structure's list, and are given only where an element's atoms differ by 0.05 e or more.", "A Bader charge is not an oxidation state: in a salt it's usually smaller, and in an alloy it also counts how the atoms share the space.", "Our own script averages the atoms' charges, and gives any maximum of the density on a bond between two like atoms of a non-metal or metalloid to those atoms.", "The remaining notes are on the crystal's structure and ground state.", "In a crystal of molecules, the gap in r²SCAN+rVV10 was typically 35 to 45% narrower than by G₀W₀ in our tests."], "structure": {"cell": {"a": 6.077, "b": 8.42, "c": 11.71, "alpha": 78.86, "beta": 86.05, "gamma": 80.18}, "sites": [["C", "2i", 0.0103, 0.0931, 0.1339], ["C", "2i", -0.0005, 0.7758, 0.3724], ["C", "2i", 0.0463, 0.8626, 0.6618], ["C", "2i", 0.1105, 0.0467, 0.255], ["C", "2i", 0.1387, 0.8632, 0.299], ["C", "2i", 0.2146, 0.6074, 0.135], ["C", "2i", 0.3382, 0.1035, 0.2503], ["C", "2i", 0.3511, 0.7376, 0.2906], ["C", "2i", 0.4036, 0.4904, 0.7838], ["C", "2i", 0.4157, 0.659, 0.1809], ["C", "2i", 0.4824, 0.2212, 0.915], ["H", "2i", 0.0132, 0.1022, 0.4267], ["H", "2i", 0.0089, 0.7739, 0.8948], ["H", "2i", 0.0482, 0.7309, 0.6889], ["H", "2i", 0.1155, 0.0362, 0.0689], ["H", "2i", 0.0849, 0.7129, 0.1087], ["H", "2i", 0.1548, 0.9429, 0.8634], ["H", "2i", 0.1409, 0.5188, 0.2007], ["H", "2i", 0.2164, 0.888, 0.661], ["H", "2i", 0.2335, 0.2756, 0.5206], ["H", "2i", 0.2661, 0.5503, 0.059], ["H", "2i", 0.2615, 0.4541, 0.7485], ["H", "2i", 0.3052, 0.6385, 0.5152], ["H", "2i", 0.3173, 0.2363, 0.2217], ["H", "2i", 0.3415, 0.546, 0.8593], ["H", "2i", 0.3374, 0.183, 0.8839], ["H", "2i", 0.4096, 0.0741, 0.3364], ["H", "2i", 0.3981, 0.8884, 0.0539], ["H", "2i", 0.4573, 0.0465, 0.1902], ["H", "2i", 0.4259, 0.2802, 0.9896], ["H", "2i", 0.4674, 0.5841, 0.7183], ["H", "2i", 0.4998, 0.7776, 0.316], ["P", "2i", 0.2201, 0.6099, 0.4128], ["O", "2i", 0.2077, 0.1841, 0.5865], ["O", "2i", 0.2117, 0.4308, 0.4206]], "relaxed_in": "r²SCAN+rVV10", "starting_structure": "a measured one from the Crystallography Open Database"}, "values": {"mean_charges_e": {"C": -0.05, "H": 0.02, "P": 3.0, "O": -1.38}, "charges_of_unlike_sites_e": {"C1": -0.02, "C2": -0.06, "C3": -0.02, "C4": 0.11, "C5": -0.02, "C6": -0.03, "C7": -0.02, "C8": -0.55, "C9": -0.03, "C10": 0.1, "C11": -0.02, "H1": 0.02, "H2": 0.01, "H3": 0.01, "H4": 0.0, "H5": 0.01, "H6": 0.0, "H7": 0.02, "H8": 0.02, "H9": 0.66, "H10": -0.01, "H11": 0.0, "H12": -0.54, "H13": 0.01, "H14": 0.0, "H15": 0.0, "H16": 0.02, "H17": 0.0, "H18": 0.0, "H19": 0.0, "H20": 0.03, "H21": 0.07, "O1": -1.24, "O2": -1.52}, "mean_basin_volumes_Å3": {"C": 9.0, "H": 6.7, "P": 6.4, "O": 17.6}}, "ground_state": {"method": "r²SCAN+rVV10", "program": "our DFT code", "energy_above_hull_meV_per_atom": 126, "magnetic_order": "none"}, "notes_on_the_results": {"notes": ["The basins leave out 2% of the cell, where the density is under 0.001 electrons per bohr³.", "The remaining notes are on the crystal's structure and ground state.", "Its volume ends 6% smaller than in the measured structure from which it began. The calculation leaves out thermal and zero-point expansion."]}, "run_times": {"this_property": ["Our DFT code, r²SCAN+rVV10 single point with Bader charges (70 atoms, 72 k-points): 40 s on 16 vCPUs (AMD EPYC)."]}}